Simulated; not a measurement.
{"title": "A matched pair for the selective deposition of Mo: Mo(CO)₆, with SiMe₃(NMe₂) as the inhibitor, on Mo(110) and on Si₃N₄", "precursor": "Mo(CO)₆ [hexacarbonylmolybdenum]", "inhibitor": "SiMe₃(NMe₂) [(dimethylamino)trimethylsilane]", "co-reactant": "H₂ [hydrogen]", "series": ["Selective deposition: each precursor, after SiMe₃(NMe₂) [(dimethylamino)trimethylsilane], on two surfaces. The first is bare Mo(110), and the second is amorphous Si₃N₄ with 4.3 NH₂ and 4.3 NH per nm²", "Selective deposition: Mo(CO)₆ [hexacarbonylmolybdenum], after each inhibitor, on two surfaces. The first is bare Mo(110), and the second is amorphous Si₃N₄ with 4.3 NH₂ and 4.3 NH per nm²"], "method": "Plane-wave PAW DFT, on periodic slabs. Learned potentials quenched any glass and proposed the poses and paths, and r²SCAN+rVV10 refined the lowest, so it gives the structures, bond lengths and charges. The other functionals' energies are single points on those structures, with hybrids only where the slab has a gap. A lower pose or path may exist, and only a few sorts of first reaction were searched. On a layer those were up to three sorts at what is left of the surface, and one attack on the inhibitor.", "known_errors": "Such calculations failed our test of whether they predict a measured selectivity. A kinetic rule, which we fixed beforehand, turned their energies into a call of growth on one surface, on the other, or with no selectivity. It was right for 22 of 50 published cases (44%), where always saying “no selectivity” is right for 25. Of the 25 selective cases it got 6 and had 3 backwards, and it called 9 of the other 25 selective. Where all the functionals agreed it was right for 19 of 38. On 24 further cases it got 11, as does that same guess. This tests the slabs, the energies and that rule together, and says nothing of any one energy's accuracy. The simpler comparisons of rates that are given here weren't tested themselves, and neither they nor the methods' agreement should be read as a forecast of whether or where a film grows. Each surface is one small, ideal patch, which is taken to stay as it is. A rate is that of the most reactive site that was found, however scarce, so a face with few such sites can seem as reactive as one with many. Steps, grain boundaries, dirt, later reactions, the precursor's decomposition in the gas and the growth of nuclei are left out, so a ratio of first steps' rates isn't a film's selectivity. This method's transition states missed our check against measurements: r²SCAN+rVV10 put 18 of 19, mostly of small molecules on silicon and metals, lower against the gas than experiments do, and was off by 0.38 eV on average (76% of their mean size, or 3.7 decades in a rate at 250 °C), and rev-vdW-DF2 by 0.30 eV (59%). A second check judged r²SCAN+rVV10's mean errors by pass marks that we fixed beforehand. Its measurements are mostly of small molecules, and its desorptions mostly of weakly bound ones, near 200 K. The 55 free-energy barriers to desorption from metals were 22% off, mostly too high, which passes, but is no better than guessing one value for all (rev-vdW-DF2 was 30% off, mostly too low, and misses). Without Au and Ag r²SCAN+rVV10's error is 32%, which would miss. The 31 on bare oxides and graphite were 18% off, which passes (rev-vdW-DF2 was 29% off, and misses). The 20 prefactors of desorption were 1.5 decades off, mostly too high, which only just passes, but is no better than guessing one value for all. The 16 free-energy barriers to a first reaction on metals were 26% off, mostly too low, which misses (rev-vdW-DF2 was 26% off, mostly too low, and misses). The 14 free-energy barriers to a layer's decomposition on metals were 51% off, mostly too high, which misses, and is no better than guessing one value for all (rev-vdW-DF2 was 50% off, and misses). The worst was four times too high, in a perfect layer that left its fragments no free site, and 3 more layers gave no value. The 10 chances that a precursor reacts at a collision were 4.2 decades off, too high in 8, which misses, and is no better than guessing one value for all (rev-vdW-DF2 was 4.0 decades off, too high in 8, and misses). About half of those references are our estimates from the dose that saturates a face, whereas the calculation is for its best site. The 12 chances that H₂ or CH₄ reacts at a collision with a metal were 1.6 decades off, too high in 12, which passes (rev-vdW-DF2 was 1.0 decades off, too high in 10, and passes). The 43 full layers' densities were 27% off, which misses. On metals the outcome was right for 42 of 43 molecules that react on heating, and 18 of 27 that leave whole, which misses. Another 5 of its slowest cases hadn't ended. No rate was checked for a precursor of Mo, Ru or Hf, on a native oxide, or for any precursor on a layer. The Si₃N₄ slab isn't in its lowest form. The values here count from the slab as it was prepared, unless they say otherwise.", "definitions": "Energies are electronic ones, in eV, with no zero-point term. A binding energy, a top and a reaction energy count from the surface and the molecule apart, and are negative where they lie lower. A reaction's top is its highest saddle, or what stands in for one, and its products may lie higher still. Its barrier is that top above the whole molecule's bound state, as it's given. No barrier was searched between that state and the gas or a path's start, so the desorption barrier is taken as the binding's size. A reaction's values are those of the site where its path was followed, and its product may lie lower at another. A table of the fastest reaction's rates takes each method's own fastest at each temperature. But on a layer each reaction's way in from the gas was followed too, and gives the top where it's the harder step. A layer's loss counts from the intact layer, with any co-reactant apart. It's that of one of the better-held molecules, so a weaker one may go sooner, and the last ones later. A method that has no value for it is given r²SCAN+rVV10's in the fates. Those and the uptakes are a freshly dosed layer's, before any co-reactant. A star marks what is bound to the surface, and ·H a molecule or ligand that has taken up a hydrogen.", "rates": {"about": "Rates are by transition-state theory, from each named method's energies on r²SCAN+rVV10's structures, with a value for each temperature. The spread is the range of the methods' logarithms. rev-vdW-DF2 and optB88-vdW are close kin, so their agreement shows little. Gases are ideal, with their translation, rigid rotation, symmetry number and spin. Calculated vibrations are r²SCAN+rVV10's harmonic ones, of the whole molecule and of the surface's light atoms that it engages. A small imaginary one counts as real, and any under 50 cm⁻¹ is raised to that. Estimated vibrations come from a rule of ours, which turns a gas's rigid motions into soft vibrations and is fitted to calculated ones, so their prefactors are only typical ones. On 919 calculated states, most of them outside that fit, it misses the free energy's thermal part by 12% on average (about 13-fold in a rate at 280 °C), and by far more with bulky ligands, so it's shifted to match a like calculated state where there is one. For a bulky precursor that is bonded or reacting on an insulator's layer, that shift instead comes from fits of ours to how tightly its structure is held, made on about 4,000 calculated states. With each face left out in turn, they miss those states' thermal part by 5% on average (about threefold in a rate at 250 °C). They're less sure in the most crowded states, and at a top that is no saddle. On a conductor's layer the same fits are used, and are less sure, since they were made on insulators. They're corrected there by half of their mean miss on the clean face, for that precursor or else for others. Every site is taken to cover 0.2 nm², to match the calculated one, to ignore its neighbours and to trap each molecule that strikes it while it's empty. Desorption follows from that by detailed balance. “At once” marks a constant over kT/h, about 10¹³ s⁻¹, where this theory fails and no spread is given. A reaction's rate is how fast an unreacted site is converted for good, if that were its only reaction. A product can fall back until its by-product leaves, or until a further step uses it up, which is assumed to take a second. Only the time that a site spends unreacted is counted, unless a reaction's note says otherwise, so a rate can exceed that step's. A layer's group that leaves as a molecule counts as lost only once it's in the gas. An H atom that splits off an arriving molecule on a metal is assumed not to return. The rate includes the wait for a molecule, so it can't exceed the collisions, and methods that all reach that limit may still differ on the barrier. Tunnelling, other conformers and a weakly bound molecule's free gliding are left out, so the spread isn't the whole error. These are single steps on an ideal face, and not rates of growth.", "celsius": [150, 250, 350], "pressures_Pa": {"precursor": 10, "inhibitor": 100, "co-reactant": 100}}, "surfaces": {"Mo(110)": {"is": "bare Mo(110)", "work_function_eV": {"r²SCAN+rVV10": 4.74}}, "Si₃N₄": {"is": "amorphous Si₃N₄ with 4.3 NH₂ and 4.3 NH per nm²", "note": "This is one patch of 1.2 nm² of one glass, whose sites differ from each other and from other patches'. Its top has tetrahedra that share an edge, which may be unusually reactive.", "slab's_band_edges_from_the_vacuum_eV": {"r²SCAN+rVV10": {"highest_filled": -4.53, "lowest_empty": -0.76}, "HSE06-D3(BJ)": {"highest_filled": -5.15, "lowest_empty": -0.75}}}}, "precursor_on_the_clean_surfaces": {"Mo(110)": {"cell": "1.12 nm², 64 atoms before the gas, 3×3 k-points and 540 eV", "doubts": ["Some of these results are doubtful; see the notes after them."], "whole_molecule": {"held_by": "9 bonds between its C and the face's Mo, 4 bonds between its Mo and the face's Mo and 5 bonds between its O and the face's Mo", "shortest_distances_Å": {"its C to the face's Mo": 2.02, "its Mo to the face's Mo": 2.69, "its O to the face's Mo": 2.12}, "its_most_stretched_bond": "Mo–C, by 22%", "bader_charge_of_the_bound_molecule_e": -3.18, "binding_energy_eV": {"r²SCAN+rVV10": -5.35, "rev-vdW-DF2": -4.77, "optB88-vdW": -4.51, "spread": "0.84 eV (16%)"}, "vibrations": "calculated", "desorption": {"log10_prefactor_per_second_at_250_C": 20.0, "log10_rate_constant_per_second": {"r²SCAN+rVV10": [-44.3, -32.0, -23.7], "rev-vdW-DF2": [-37.4, -26.4, -19.0], "optB88-vdW": [-34.3, -23.9, -16.9], "spread": [10.0, 8.1, 6.8]}}}, "fastest_reaction_by_r²SCAN+rVV10_at_250_C": {"equation": "Mo(CO)₆ → Mo(CO)₅* + CO*", "doubts": ["Some of these results are doubtful; see the notes after them."], "sort": "scission of its Mo–CO bond", "lengths_at_its_top_Å": {"Mo–C, parting": 2.7}, "bader_charge_of_the_gas's_atoms_at_its_end_e": -3.06, "reaction_energy_eV": {"r²SCAN+rVV10": -5.92, "rev-vdW-DF2": -5.3, "optB88-vdW": -5.03, "spread": "0.89 eV (15%)"}, "vibrations": "calculated", "log10_prefactor_per_second_at_250_C": 12.5, "notes_on_the_results": {"doubts": ["One of its bonds parts where no saddle was located, so its saddle is that of another stage.", "Its reaction energy is that of a lower form of the product, to which no way was calculated."]}}, "notes_on_the_results": {"doubts": ["The bound molecule has a bond far longer than in the gas (Mo–C, by 22%), so it's only loosely called whole."]}}, "Si₃N₄": {"whole_molecule": {"held_by": "1 hydrogen bond between its O and the face's H", "shortest_distances_Å": {"its O to the face's H": 2.25}, "bader_charge_of_the_bound_molecule_e": -0.04, "binding_energy_eV": {"r²SCAN+rVV10": -0.55, "rev-vdW-DF2": -0.41, "optB88-vdW": -0.62, "HSE06-D3(BJ)": -0.67, "ωB97M-V": -0.6, "spread": "0.26 eV (47%)"}, "vibrations": "calculated", "desorption": {"log10_prefactor_per_second_at_250_C": 16.8, "log10_rate_constant_per_second": {"r²SCAN+rVV10": [11.6, 12.6, "at once"], "rev-vdW-DF2": ["at once", "at once", "at once"], "optB88-vdW": [10.7, 11.9, 12.7], "HSE06-D3(BJ)": [10.1, 11.4, 12.3], "ωB97M-V": [10.9, 12.1, 12.8]}}}, "fastest_reaction_by_r²SCAN+rVV10_at_250_C": {"equation": "Mo(CO)₆ → Mo(CO)₅* + CO", "sort": "loss of its CO to the gas", "lengths_at_its_top_Å": {"Mo–C, parting": 2.66, "Mo–N, forming": 2.89}, "reaction_energy_with_the_by_product_in_the_gas_eV": {"r²SCAN+rVV10": -0.04, "rev-vdW-DF2": 0.04, "optB88-vdW": -0.15, "HSE06-D3(BJ)": -0.2, "ωB97M-V": -0.19, "spread": "0.24 eV"}, "desorption_barrier_of_the_by_product_eV": {"r²SCAN+rVV10": 0.32, "rev-vdW-DF2": 0.29, "optB88-vdW": 0.37, "HSE06-D3(BJ)": 0.35, "ωB97M-V": 0.32, "spread": "0.08 eV (25%)"}, "vibrations": "calculated", "log10_prefactor_per_second_at_250_C": 12.6}, "other_reactions": [{"equation": "Mo(CO)₆ → MoC₆O₆(NH₂)*, with what it took from the face in brackets", "doubts": ["Some of these results are doubtful; see the notes after them."], "r²SCAN+rVV10": {"reaction_energy_eV": -0.6}, "notes_on_the_results": {"doubts": ["Its reaction energy is that of a lower form of the product, to which no way was calculated."]}}]}}, "inhibitor_on_the_clean_surfaces": {"Mo(110)": {"cell": "1.12 nm², 64 atoms before the gas, 3×3 k-points and 510 eV", "whole_molecule": {"held_by": "1 bond between its N and the face's Mo", "shortest_distances_Å": {"its N to the face's Mo": 2.45}, "its_most_stretched_bond": "Si–N, by 5%", "bader_charge_of_the_bound_molecule_e": -0.12, "binding_energy_eV": {"r²SCAN+rVV10": -1.33, "rev-vdW-DF2": -1.1, "optB88-vdW": -1.15, "spread": "0.23 eV (17%)"}, "vibrations": "calculated", "desorption": {"log10_prefactor_per_second_at_250_C": 18.6, "log10_rate_constant_per_second": {"r²SCAN+rVV10": [3.2, 6.1, 8.1], "rev-vdW-DF2": [5.9, 8.4, 10.0], "optB88-vdW": [5.3, 7.9, 9.6], "spread": [2.7, 2.3, 1.9]}}}, "fastest_reaction_by_r²SCAN+rVV10_at_250_C": {"equation": "SiMe₃(NMe₂) → C₅H₁₄NSi* + H*, by C–H scission", "doubts": ["Some of these results are doubtful; see the notes after them."], "sort": "scission of one of its C–H bonds", "lengths_at_its_top_Å": {"C–H, parting": 1.43}, "bader_charge_of_the_gas's_atoms_at_its_end_e": -1.11, "reaction_energy_eV": {"r²SCAN+rVV10": -2.35, "rev-vdW-DF2": -2.03, "optB88-vdW": -1.97, "spread": "0.38 eV (16%)"}, "vibrations": "calculated", "log10_prefactor_per_second_at_250_C": 12.0, "notes_on_the_results": {"doubts": ["Its reaction energy is that of a lower form of the product, to which no way was calculated."]}}, "other_reactions": [{"equation": "SiMe₃(NMe₂) → SiC₄H₁₂N* + CH₃*", "doubts": ["Some of these results are doubtful; see the notes after them."], "r²SCAN+rVV10": {"reaction_energy_eV": -2.36}, "notes_on_the_results": {"doubts": ["Its reaction energy is that of a lower form of the product, to which no way was calculated."]}}, {"equation": "SiMe₃(NMe₂) → SiMe₃* + NMe₂*", "doubts": ["Some of these results are doubtful; see the notes after them."], "r²SCAN+rVV10": {"reaction_energy_eV": -2.42}, "notes_on_the_results": {"doubts": ["No path was found.", "On its path the molecule comes near its periodic image, so the values include that contact."]}}]}, "Si₃N₄": {"whole_molecule": {"held_by": "1 hydrogen bond between its N and the face's H", "shortest_distances_Å": {"its N to the face's H": 2.12}, "bader_charge_of_the_bound_molecule_e": 0.01, "binding_energy_eV": {"r²SCAN+rVV10": -0.71, "rev-vdW-DF2": -0.63, "optB88-vdW": -0.85, "HSE06-D3(BJ)": -0.76, "ωB97M-V": -0.79, "spread": "0.22 eV (31%)"}, "vibrations": "calculated", "desorption": {"log10_prefactor_per_second_at_250_C": 17.7, "log10_rate_constant_per_second": {"r²SCAN+rVV10": [10.6, 12.0, 12.9], "rev-vdW-DF2": [11.5, 12.8, "at once"], "optB88-vdW": [9.0, 10.7, 11.8], "HSE06-D3(BJ)": [10.0, 11.5, 12.5], "ωB97M-V": [9.7, 11.3, 12.3], "spread": [2.5, 2.1, null]}}}, "fastest_reaction_by_r²SCAN+rVV10_at_250_C": {"equation": "N–H* + SiMe₃(NMe₂) → N–SiMe₃* + HNMe₂", "sort": "exchange of its NMe₂ with the face's N–H", "lengths_at_its_top_Å": {"N–H, parting": 1.58, "H–N, forming": 1.1, "Si–N, forming": 2.41}, "reaction_energy_with_the_by_product_in_the_gas_eV": {"r²SCAN+rVV10": -0.42, "rev-vdW-DF2": -0.34, "optB88-vdW": -0.43, "HSE06-D3(BJ)": -0.54, "ωB97M-V": -0.44, "spread": "0.20 eV (48%)"}, "desorption_barrier_of_the_by_product_eV": {"r²SCAN+rVV10": 0.5, "rev-vdW-DF2": 0.45, "optB88-vdW": 0.59, "HSE06-D3(BJ)": 0.53, "ωB97M-V": 0.55, "spread": "0.14 eV (28%)"}, "vibrations": "calculated", "log10_prefactor_per_second_at_250_C": 11.4}}}, "inhibitor_layers": {"Mo(110)": {"form": "a layer of SiC₅H₁₄N from SiMe₃(NMe₂), held by C–Mo and N–Mo bonds (SiMe₃(NMe₂) → SiC₅H₁₄N* + ½ H₂)", "molecules_in_the_cell": 3, "molecules_per_nm2": 2.0, "height_Å": 5.5, "bonds_to_the_face": {"C–Mo": {"for_each_molecule": 2.3, "mean_Å": 2.36}, "N–Mo": {"for_each_molecule": 1.0, "mean_Å": 2.44}}, "share_of_the_face_hidden_from_above": 0.82, "widest_opening_from_above_Å": 1.9, "widest_opening_with_one_missing_Å": 7.2, "energy_of_adding_the_first_eV": {"r²SCAN+rVV10": -1.64, "rev-vdW-DF2": -1.46, "optB88-vdW": -1.42, "spread": "0.22 eV (13%)"}, "loss_by_heat": {"equation": "C₅H₁₄NSi* → CH₂* + C₄H₁₂NSi*", "doubts": ["Only the scission of one of each molecule's Si–C bonds was searched. Its other bonds may part far sooner.", "Some of these results are doubtful; see the notes after them."], "reaction_energy_eV": {"r²SCAN+rVV10": -0.34, "rev-vdW-DF2": -0.27, "optB88-vdW": -0.13, "spread": "0.21 eV (62%)"}, "vibrations": "calculated and estimated", "log10_rate_of_crossing_its_top_per_molecule_per_second": {"r²SCAN+rVV10": [9.5, 10.1, 10.5], "rev-vdW-DF2": [9.8, 10.3, 10.7], "optB88-vdW": [8.6, 9.4, 9.9], "spread": [1.2, 0.9, 0.8]}, "notes_on_the_results": {"doubts": ["By r²SCAN+rVV10 at 250 °C its product mostly falls back, so its rate of crossing is an upper limit on its decomposing by this path.", "In C₅H₁₄NSi* → CH₂* + C₄H₁₂NSi* nothing was followed to the gas. Its products lie where the path ended, which may be far above their lowest places. So the molecule may decompose nearly as fast as it crosses that top."]}}, "loss_by_H₂": {"equation": "C₅H₁₄NSi* + H₂ → SiMe₃(NMe₂) + H*", "doubts": ["Some of these results are doubtful; see the notes after them."], "reaction_energy_with_the_by_product_in_the_gas_eV": {"r²SCAN+rVV10": 0.46, "rev-vdW-DF2": 0.46, "optB88-vdW": 0.58, "spread": "0.12 eV (26%)"}, "vibrations": "calculated", "notes_on_the_results": {"doubts": ["Its path passes through a minimum at -1.47 eV in r²SCAN+rVV10, and its rate includes the wait there, with another state's vibrations standing in for that minimum's.", "This is of H₂'s binding. The bound molecule has a bond far longer than in the gas (H–H, by 25%), so it's only loosely called whole.", "The layer is crowded, in that its weakest molecule gains 0.4 eV less than a lone one in r²SCAN+rVV10. Any one molecule's loss can relieve that, so a fast loss may only thin the layer."]}}}, "Si₃N₄": {"no_layer": "No layer was built, since by r²SCAN+rVV10 the whole molecule leaves within a second even at 100 °C, and no reaction that was found would leave a lasting product within an hour at 1 kPa and up to 400 °C."}}, "precursor_on_a_full_layer": {"Mo(110)": {"note": "These take the layer as given, though r²SCAN+rVV10 doesn't show it to stay at 150 or 250 or 350 °C.", "cell": "1.54 nm², with 151 atoms in the slab and its layer, 2×2 k-points and a cutoff of 540 eV", "not_searched": ["No attack on the inhibitor was searched, since none of the usual sorts suits it and this precursor."], "whole_molecule": {"held_by": "no bond or hydrogen bond, going by distances", "shortest_distances_Å": {"its O to an inhibitor's H": 2.43}, "height_of_its_Mo_above_the_undisturbed_layer's_highest_heavy_atom_Å": 2.4, "bader_charge_of_the_bound_molecule_e": -0.09, "binding_energy_eV": {"r²SCAN+rVV10": -0.33, "rev-vdW-DF2": -0.26, "optB88-vdW": -0.43, "spread": "0.17 eV (52%)"}, "vibrations": "estimated", "desorption": {"log10_rate_constant_per_second": {"r²SCAN+rVV10": ["at once", "at once", "at once"], "rev-vdW-DF2": ["at once", "at once", "at once"], "optB88-vdW": [12.6, "at once", "at once"]}}}, "notes_on_the_results": {"doubts": ["The whole precursor binds more strongly once it has entered between the inhibitors, which is listed as a reaction."]}}}, "precursor_on_a_layer_with_one_molecule_missing": {"Mo(110)": {"note": "These take the layer as given, though r²SCAN+rVV10 doesn't show it to stay at 150 or 250 or 350 °C.", "cell": "1.54 nm², with 130 atoms in the slab and its layer, 2×2 k-points and a cutoff of 540 eV", "doubts": ["Some of these results are doubtful; see the notes after them."], "not_searched": ["No further reaction was searched, since in the learned potential the precursor reacts freely with the face itself."], "whole_molecule": {"held_by": "bonding of its C to the face's Mo, bonding of its Mo to the face's Mo and bonding of its O to the face's Mo", "shortest_distances_Å": {"its C to the face's Mo": 2.13}, "height_of_its_Mo_above_the_undisturbed_layer's_highest_heavy_atom_Å": -2.3, "bader_charge_of_the_bound_molecule_e": -3.63, "binding_energy_eV": {"r²SCAN+rVV10": -5.73, "rev-vdW-DF2": -5.24, "optB88-vdW": -5.03, "spread": "0.70 eV (12%)"}, "vibrations": "estimated", "desorption": {"log10_prefactor_per_second_at_250_C": 19.6, "log10_rate_constant_per_second": {"r²SCAN+rVV10": [-48.2, -35.2, -26.4], "rev-vdW-DF2": [-42.3, -30.4, -22.4], "optB88-vdW": [-39.8, -28.4, -20.7], "spread": [8.4, 6.8, 5.7]}}}, "notes_on_the_results": {"doubts": ["It counts as whole here, but has taken so much charge from the surface that it has all but reacted."]}}}, "comparison": {"about": "These are calculated steps on ideal slabs, and no forecast of whether or where a film grows, even where the methods agree. A rule that we built on such steps called 22 of 50 published cases of selective deposition rightly (44%), where always saying “no selectivity” gets 25. What follows comes from the same states as the rates above. The precursor's uptake is how often an empty site gains it for at least a second. Where the bound molecule stays that long, every collision is assumed to count, less any that a calculated saddle before that state turns back. Otherwise it's the collisions times the chance of its likeliest reaction that leaves its central atom there. It has a range where a product can fall back or carry that atom off, or where the whole molecule, if it ignored its neighbours, would fill most sites but leaves within a second, as the further step that uses that state up takes a second or no time. Where r²SCAN+rVV10 has a by-product leave within that second, its calculated exit is the further step, and gives no range. By our own criterion the inhibitor stays where a lone molecule takes the layer's form within 100 s at 100 Pa, and then can't return to the gas within a second. A form that loses an H to a metal, or an acidic one to a bare metallic nitride's N or a metal's adsorbed O (whose hop to the metal is assumed), stays instead unless it's over 0.2 eV uphill in free energy, with that H adsorbed or gone as H₂ at 0.1 Pa, and always where we lack the H's energy. The layer is then taken to be complete, unless heat removes one of its molecules, or takes one over the top of a scission on a metal (other than a β hydrogen's), within a second, which may only thin it, and the precursor then has no rate. Nor has it where a form that wouldn't last crosses such a top, or loses one of two fragments other than H, sooner than it returns to the gas. Otherwise, where no form stays the surface is taken to be clean, though a few molecules may still break there, and where only another form does, whose layer wasn't calculated, the precursor has no rate. A layer is full by our own cut-off on what a further molecule gains, and a missing molecule's site is as it was before the inhibitor came. Further bonds, cross-links and reactions of a molecule's leftover ligands are left out, and only a few sorts of loss were searched. A form that has given off a by-product is assumed not to return, though on a hydroxylated oxide it might, by taking a neighbouring OH's proton.", "the_inhibitor's_fate": {"Mo(110)": {"note": "These leave out a possible way of decomposing, which wasn't searched.", "r²SCAN+rVV10": ["thins or decomposes", "thins or decomposes", "thins or decomposes"], "rev-vdW-DF2": ["thins or decomposes", "thins or decomposes", "thins or decomposes"], "optB88-vdW": ["thins or decomposes", "thins or decomposes", "thins or decomposes"]}, "Si₃N₄": {"r²SCAN+rVV10": ["reacts too slowly to stay", "reacts too slowly to stay", "reacts too slowly to stay"], "rev-vdW-DF2": ["reacts too slowly to stay", "reacts too slowly to stay", "reacts too slowly to stay"], "optB88-vdW": ["reacts too slowly to stay", "reacts too slowly to stay", "reacts too slowly to stay"], "HSE06-D3(BJ)": ["reacts too slowly to stay", "reacts too slowly to stay", "reacts too slowly to stay"], "ωB97M-V": ["reacts too slowly to stay", "reacts too slowly to stay", "reacts too slowly to stay"]}}, "log10_of_the_precursor's_uptake_on_Mo(110)_over_that_on_Si₃N₄": {"without the inhibitor": {"r²SCAN+rVV10": [11.8, 10.3, 9.3], "rev-vdW-DF2": [13.2, 11.5, 10.3], "optB88-vdW": [10.4, 9.2, 8.4], "spread": [2.8, 2.3, 1.9]}}, "at_250_C": {"without the inhibitor": "By r²SCAN+rVV10, on Mo(110) the precursor binds by 5.4 eV and stays, and is assumed to be taken up at every collision, which is an upper limit, as any barrier on its way in is left out. On Mo(110) its bound state already has a bond far longer than in the gas, and so is partly reacted. On Si₃N₄ the precursor is taken up by reacting (Mo(CO)₆ → Mo(CO)₅* + CO), at about 10^-6 s⁻¹. Its calculated uptake is at least tenfold faster on Mo(110) by all 3 methods."}}, "run_times": {"about": "Measured hours of all the calculations that this pair draws on, most of which other records share. A card is a GPU.", "programs": ["dft", "dft", "PET-MAD-S 1.6.0", "simple-dftd3 1.7"], "r²SCAN+rVV10": {"core_hours": 1326.59}, "rev-vdW-DF2": {"core_hours": 122.74}, "optB88-vdW": {"core_hours": 116.03}, "HSE06-D3(BJ)": {"core_hours": 0.08, "card_hours": 0.07}, "ωB97M-V": {"core_hours": 0.18, "card_hours": 0.13}, "searches, and other runs": {"core_hours": 386.47, "card_hours": 0.14}}}